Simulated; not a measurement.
{"formula": "Cu2SiTe3", "space_group": "Fdd2", "property": "relaxed structure and formation energy", "method": {"name": "r²SCAN+rVV10", "program": "dft"}, "notes": ["A learned potential took the relaxation's first steps, and DFT finished it. No distortion of lower symmetry was looked for, except any that an order of spins or orbitals brings, so the crystal may be unstable against one.", "The values with spin–orbit coupling rest on a further run, with no atom moved. All the others leave it out.", "The hull is built from a list of measured and predicted phases of these elements, in the same method. Most of those were relaxed by a learned potential and then loosely by DFT, which in a few left the potential's cell as it was.", "In our tests the cohesive energies of 22 transition metals missed by 0.4 eV per atom on average, and a compound carries its elements' errors in proportion.", "A label such as Cu1 counts that element's sites, in the structure's order.", "The formation energy is relative to fcc Cu, diamond Si and trigonal Te.", "Its band edges weren't searched for again with spin–orbit coupling, so its gap with that may be too wide. Its two gaps alone don't show whether spin–orbit coupling has inverted the bands.", "r²SCAN+rVV10 puts Cu's and Ag's filled d levels too high, so such a compound's gap is typically 0.6 to 1.1 eV too narrow, and can close.", "With spin–orbit coupling a gap in r²SCAN+rVV10 is usually too narrow, unless the bands are inverted, so it needn't be nearer the real one than the gap without."], "caution": "Some of these results are doubtful; see the notes after them.", "structure": {"cell": {"a": 8.358, "b": 25.071, "c": 11.73}, "sites": [["Cu", "8a", 0, 0, 0], ["Cu", "8a", 0, 0, 0.4952], ["Cu", "16b", 0.0088, 0.1691, 0.4935], ["Si", "16b", 0.014, 0.3336, 0.4951], ["Te", "16b", 0.0009, 0.4158, 0.876], ["Te", "16b", 0.0014, 0.0817, 0.8664], ["Te", "16b", 0.003, 0.2477, 0.8701]], "relaxed_in": "r²SCAN+rVV10", "before_relaxation": {"source": "a calculated one from the Alexandria database", "space_group": "Fdd2", "cell": {"a": 8.473, "b": 25.413, "c": 11.903}, "sites": [["Cu", "8a", 0, 0, 0], ["Cu", "8a", 0, 0, 0.4941], ["Cu", "16b", 0.0093, 0.1689, 0.4923], ["Si", "16b", 0.0134, 0.3336, 0.4941], ["Te", "16b", 0.0007, 0.4159, 0.8747], ["Te", "16b", 0.0015, 0.0816, 0.8657], ["Te", "16b", 0.0034, 0.2477, 0.8693]]}}, "values": {"formation_energy_eV_per_atom": -0.088, "energy_above_hull_meV_per_atom": 24, "cohesive_energy_eV_per_atom": 3.52, "band_gap_eV": 0.33, "gap_is_direct": true, "least_direct_gap_eV": 0.33, "density_g_per_cm3": 5.82, "volume_Å3_per_atom": 25.6, "magnetic_order": "none", "formation_energy_with_spin_orbit_eV_per_atom": -0.079, "band_gap_with_spin_orbit_eV": 0.21, "least_direct_gap_with_spin_orbit_eV": 0.21, "dimensions_of_bonding": 3, "is_polar": true, "nearest_neighbours_Å": {"Si–Te": 2.51, "Cu–Te": 2.53}, "neighbours": {"Cu1 and Cu3": "4 Te at 2.54 to 2.59 Å [CuTe₄ tetrahedron, angles 105 to 114°]", "Cu2": "4 Te at 2.53 Å [CuTe₄ tetrahedron]", "Si": "4 Te (2 at 2.51, 1 at 2.61 and 1 at 2.64 Å) [SiTe₄ tetrahedron, angles 105 to 114°]", "Te1 and Te3": "1 Si at 2.51 Å and 3 Cu at 2.53 to 2.54 Å", "Te2": "2 Cu at 2.58 and 2.59 Å and 2 Si at 2.61 and 2.64 Å"}, "shortest_distances_of_other_pairs_Å": {"Cu–Si": 3.99}, "lowest_mixture_of_other_formulas": [{"formula": "Cu3SiTe4", "space_group": "I-42m", "share_of_atoms": 0.828, "formation_energy_eV_per_atom": -0.115, "structure_is_from": "Alexandria"}, {"formula": "Si2Te3", "space_group": "P1", "share_of_atoms": 0.144, "formation_energy_eV_per_atom": -0.097, "structure_is_from": "our own calculations"}, {"formula": "Cu4Si", "space_group": "P2_13", "share_of_atoms": 0.029, "formation_energy_eV_per_atom": -0.088, "structure_is_from": "our own calculations"}], "energy_above_that_mixture_meV_per_atom": 24}, "measured": ["Measured on Cu2SiTe3 (cubic): density 5.47 g/cm³ (possibly tetragonal).", "Measured on Cu2SiTe3 (phase not stated): density 5.47 g/cm³.", "Measured on Cu2SiTe3 (cubic or tetragonal): density 5.47 g/cm³ (300 K)."], "notes_on_the_results": {"notes": ["With a gap as narrow as this crystal's, r²SCAN+rVV10 can put the wrong valley lowest, as it does in Ge.", "Through its 4 Te, Cu1 shares corners with 6 Cu (Cu–Te–Cu 105 to 111°) and 6 Si. Through its 4 Te, Cu2 shares corners with 8 Cu (Cu–Te–Cu 108 to 114°) and 4 Si. Through its 4 Te, Cu3 shares corners with 7 Cu (Cu–Te–Cu 105 to 114°) and 5 Si. Through its 4 Te, Si shares corners with 10 Cu and 2 Si (Si–Te–Si 105°).", "Another structure of this formula, one from the Materials Project in space group Cc, lies 3 meV per atom below the crystal, which counts as a tie, and has nearly the same volume.", "No moments survive from a start with parallel spins.", "The band gap is direct, at Γ."], "on_the_method": {"known_error": "On compounds with a large volume per atom in our tests, it missed measured formation enthalpies by 0.06 eV per atom and volumes by 1.7% on average. Its competing phases and elements may have used any of our builds. Put on one zero, their energies agreed within 0.13 meV per atom in nine of ten, but about one magnetic run in fifty ended in another state."}}, "run_times": {"relaxation_and_ground_state": ["The learned potential PET-MAD, first guess at the structure, which DFT may not use (24 atoms): 12 s on 4 vCPUs (AMD EPYC).", "r²SCAN+rVV10 single point, 4 runs (24 atoms): from 16 s (25 k-points, spin-polarised, light settings) to 28 s (96 k-points) on 16 vCPUs (AMD EPYC), summing to 84 s.", "r²SCAN+rVV10 single point, 2 runs (24 atoms, 25 k-points): 29 s (light settings) and 30 s on 4 vCPUs (AMD EPYC).", "r²SCAN+rVV10 relaxation (24 atoms, 32 k-points, 6 steps): 27 s on 16 vCPUs (AMD EPYC).", "r²SCAN+rVV10 single point with band energies, 3 runs (24 atoms, 48 k-points): from 26 s (bands at 18 k-points) to 60 s (bands at 63 k-points) on 16 vCPUs (AMD EPYC), summing to 1.9 min.", "r²SCAN+rVV10+SOC single point with band energies (24 atoms, 25 k-points, bands at 8 k-points): 73 s on 16 vCPUs (AMD EPYC).", "Together these used 84 vCPU-minutes."]}}